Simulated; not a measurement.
{"formula": "CaPdPtGa2", "space_group": "I-4m2", "property": "relaxed structure and formation energy", "method": {"name": "r²SCAN", "program": "our DFT code", "known_error": "On alloys and other crystals with few anions or none in our tests, it missed measured formation enthalpies by 0.05 eV per atom and volumes by 1.5% on average. Its competing phases and elements may have used any of our builds. Put on one zero, their energies agreed within 0.13 meV per atom in nine of ten, but about one magnetic run in fifty ended in another state."}, "notes": ["A learned potential took the relaxation's first steps, and DFT finished it. No distortion of lower symmetry was looked for, except any that an order of spins or orbitals brings, so the crystal may be unstable against one.", "The values with spin–orbit coupling rest on a further run, with no atom moved. All the others leave it out. In our tests on six compounds, our DFT code and VASP differed by 0.01 eV per atom on average in the coupling's effect on the formation energy.", "The hull is built from a list of measured and predicted phases of these elements, in the same method. Most of those were relaxed by a learned potential and then loosely by DFT, which in a few left the potential's cell as it was.", "In our tests the cohesive energies of 22 transition metals missed by 0.4 eV per atom on average, and a compound carries its elements' errors in proportion.", "The states at the Fermi level are averaged over about 0.1 eV.", "The formation energy is relative to fcc Ca, fcc Pd (ferromagnetic in r²SCAN, unlike the real metal; the moments lower that metal by about 10 meV per Pd atom), fcc Pt and α-Ga."], "structure": {"cell": {"a": 4.184, "c": 10.626}, "sites": [["Ca", "2a", 0, 0, 0], ["Pd", "2c", 0, 0.5, 0.25], ["Pt", "2d", 0, 0.5, 0.75], ["Ga", "4e", 0, 0, 0.3795]], "relaxed_in": "r²SCAN", "before_relaxation": {"source": "a calculated one from the Alexandria database", "space_group": "I-4m2", "cell": {"a": 4.238, "c": 10.654}, "sites": [["Ca", "2a", 0, 0, 0], ["Pd", "2c", 0, 0.5, 0.25], ["Pt", "2d", 0, 0.5, 0.75], ["Ga", "4e", 0, 0, 0.3796]]}}, "values": {"formation_energy_eV_per_atom": -0.829, "energy_above_hull_meV_per_atom": 57, "cohesive_energy_eV_per_atom": 4.34, "band_gap_eV": 0.0, "states_at_fermi_level_per_eV_per_atom": 0.47, "unenhanced_sommerfeld_coefficient_mJ_per_K2_per_mol_of_atoms": 1.11, "density_g_per_cm3": 8.59, "volume_Å3_per_atom": 18.6, "magnetic_order": "none", "formation_energy_with_spin_orbit_eV_per_atom": -0.818, "band_gap_with_spin_orbit_eV": 0.0, "states_at_fermi_level_with_spin_orbit_per_eV_per_atom": 0.46, "dimensions_of_bonding": 3, "is_polar": false, "nearest_neighbours_Å": {"Pd–Ga": 2.5, "Pt–Ga": 2.5, "Ca–Ga": 3.22}, "neighbours": {"Ca": "8 Ga at 3.22 Å, 4 Pd at 3.38 Å and 4 Pt at 3.38 Å", "Pd": "4 Ga at 2.50 Å, 4 Pt at 2.96 Å and 4 Ca at 3.38 Å [distorted cuboctahedron]", "Pt": "4 Ga at 2.50 Å, 4 Pd at 2.96 Å and 4 Ca at 3.38 Å [distorted cuboctahedron]", "Ga": "2 Pd at 2.50 Å, 2 Pt at 2.50 Å, 1 Ga at 2.56 Å and 4 Ca at 3.22 Å"}, "lowest_mixture_of_other_formulas": [{"formula": "CaPd3Ga2", "space_group": "Imma", "share_of_atoms": 0.343, "formation_energy_eV_per_atom": -0.818, "structure_is_from": "our own calculations"}, {"formula": "Ca2Pt3Ga5", "space_group": "Ibam", "share_of_atoms": 0.286, "formation_energy_eV_per_atom": -0.875, "structure_is_by_analogy": true}, {"formula": "Ca2PdPt3Ga4", "space_group": "P-4m2", "share_of_atoms": 0.286, "formation_energy_eV_per_atom": -0.925, "structure_is_from": "Alexandria"}, {"formula": "CaPtGa", "space_group": "Pnma", "share_of_atoms": 0.086, "formation_energy_eV_per_atom": -0.989, "structure_is_from": "the Materials Project"}], "energy_above_that_mixture_meV_per_atom": 50}, "notes_on_the_results": {"notes": ["The crystal lies 57 meV per atom above another structure of this formula, one from OQMD in space group P4/nmm. That structure has a formation energy of −0.886 eV per atom and 18.7 Å³ per atom, and is listed with 10 atoms in its primitive cell. On its own mesh of k-points, that structure's gap is zero in r²SCAN.", "No lower state came from starting with parallel or opposed spins."]}, "run_times": {"relaxation_and_ground_state": ["The learned potential PET-MAD, first guess at the structure, which DFT may not use (5 atoms): 16 s on 4 vCPUs (Intel Xeon).", "Our DFT code, r²SCAN single point, 10 runs: from 7 s (5 atoms, 400 k-points, light settings) to 42 s (10 atoms, 200 k-points, spin-polarised, light settings) on 4 vCPUs (Intel Xeon), summing to 2.7 min.", "Our DFT code, r²SCAN single point (10 atoms, 288 k-points, spin-polarised, light settings): 23 s on 16 vCPUs (Intel Xeon).", "Our DFT code, r²SCAN relaxation, 2 runs (5 atoms): 19 s (400 k-points, 8 steps) and 29 s (972 k-points, 6 steps) on 4 vCPUs (Intel Xeon).", "Our DFT code, r²SCAN single point with band energies (5 atoms, 512 k-points, bands at 210 k-points): 18 s on 4 vCPUs (Intel Xeon).", "Our DFT code, r²SCAN single point with density of states (5 atoms, 243 k-points, 1,944-point k-mesh for the density of states): 21 s on 4 vCPUs (Intel Xeon).", "Our DFT code, r²SCAN+SOC single point with density of states (5 atoms, 243 k-points, 1,944-point k-mesh for the density of states): 13 s on 16 vCPUs (Intel Xeon).", "Together these used 27 vCPU-minutes."]}}